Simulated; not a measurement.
{"guest": "Cu", "face": "θ-CuAl₂(001)", "about": "Cu in place of Al, from the face inwards. That bears on whether it gathers at the face of a growing film of CuAl2, or is buried in it. The face was cut from the crystal with a = 6.04, c = 4.87 Å, with Al outermost.", "method": "Plane-wave PAW DFT in VASP 6.6.1, with its usual datasets at 450 eV. rev-vdW-DF2 made the structures, from the proposals of the learned potential PET-MAD. RPBE, BEEF-vdW and r²SCAN+rVV10 are single points on those, with all lengths scaled to each one's own lattice. The face is an ideal one, in a small cell with no other defect, and energies are electronic unless they say otherwise. The slab is Al48Cu20, 11.9 Å thick with its lowest 24 atoms held, in a cell of 0.73 nm² by 25.7 Å. Its k-mesh is 3×3 for structures and 4×4 shifted for energies, which are extrapolated from a Gaussian smearing of 0.2 eV, and have a dipole correction. The slab's runs have no spin, and each state was tested for a magnet from one start in rev-vdW-DF2. Against rev-vdW-DF2's, lengths are +1.1% in RPBE, +0.4% in BEEF-vdW, -1.1% in r²SCAN+rVV10. The guest is counted from solid Cu, and the atom that it replaces from solid Al, which needn't be in equilibrium with this compound.", "search": "One Al atom was replaced in each of 3 of its planes. At each site, PET-MAD relaxed 32 starts up to 1.5 Å off the site, and DFT the lowest one or two that stayed within 2.4 Å of it and left the other atoms on theirs. Any structure in which whole planes of the film had slid was set aside, even if lower, since these values are for the unfaulted film. The guest may be lower between the atoms, on top of the face, or where a neighbour has filled the site, none of which is sought here, and nor is any barrier.", "known_errors": ["Our check against measurements, mostly quoted ones, had only lone atoms in pure metals, with no halogen and only two on a lattice site. It added the interstitials' zero-point energies. For the deepest H's energy against the enthalpy of solution in the bulk, in 14 cases (H), rev-vdW-DF2 was off by a mean 0.11 eV (24% of their mean size), and by 21% in the changes between them, which met our mark. The first figure is 42% in RPBE, 52% in BEEF-vdW and 23% in r²SCAN+rVV10. For the face's state against the deepest, beside the enthalpy of segregation, in 15 cases (C, S, Si and H), rev-vdW-DF2 was off by a mean 0.29 eV (23% of their mean size), and by 56% in the changes between them, which missed our mark. The first figure is 25% in RPBE, 25% in BEEF-vdW and 30% in r²SCAN+rVV10. Those on a lattice site were off by 0.70 eV (50%) and 0.75 eV (79%), against measurements that we had marked beforehand as weak.", "In random samples, the differences between a case's states and tops moved by a mean 0.01 eV (1% of their mean size) and at most 0.10 eV, in 174 cases, with two more k-points each way in rev-vdW-DF2. Lone atoms' formation energies then moved by a mean 0.01 eV (1% of their mean size) and at most 0.14 eV, in 171 cases. The Bader charges' grid wasn't tested.", "Our DFT code, a second code with its own datasets, differed on the energies between states and tops by a mean 0.02 eV (1% of their mean size) and at most 0.14 eV, in 122 cases, and in r²SCAN+rVV10 by a mean 0.02 eV (1% of their mean size) and at most 0.15 eV, in 122 cases. It didn't repeat the formation energies.", "On lattice sites, a larger slab moved those differences in rev-vdW-DF2 by a mean 0.11 eV (13% of their mean size) and at most 0.53 eV, in 18 cases, and the formation energies by a mean 0.09 eV (5% of their mean size) and at most 0.59 eV, in 20 cases.", "Between the atoms, a larger slab moved those differences in rev-vdW-DF2 by a mean 0.08 eV (4% of their mean size) and at most 0.37 eV, in 9 cases, and the formation energies by a mean 0.05 eV (4% of their mean size) and at most 0.20 eV, in 9 cases.", "With three times the starts, on the same potential, 1 of 119 states and 1 of 15 tops were new or over 0.05 eV lower."], "sites": [{"site_under_the_outermost_atoms_Å": 0.0, "the_guest_lies": "in the site", "formation_energy_eV": {"rev-vdW-DF2": 0.28, "RPBE": 0.19, "BEEF-vdW": 0.16, "r²SCAN+rVV10": 0.33, "range": "0.17 eV, 71% of their mean size", "signs": "agree"}, "energy_over_that_at_4.7_Å_eV": {"rev-vdW-DF2": -0.02, "RPBE": -0.06, "BEEF-vdW": -0.09, "r²SCAN+rVV10": -0.01, "range": "0.08 eV, of values near zero", "signs": "too near zero to tell"}, "in_rev-vdW-DF2": {"move_off_the_site_Å": 0.43, "height_over_the_clean_face's_outermost_atoms_Å": -0.32, "nearest_neighbours_Å": {"Al": [2.45, 2.6, 2.61, 2.62, 2.69], "Cu": [2.47, 2.57]}, "bader_charge_e": -0.81, "largest_move_of_a_film_atom_Å": 0.45, "it_and_its_neighbours_Å": "Cu 0.00 0.00 -0.32; Al 2.42 0.09 0.06; Cu -1.13 -2.09 -1.01; Cu -1.05 2.27 -0.91; Al -1.81 0.13 -2.19; Al 1.06 -1.25 -2.36; Al 1.04 1.48 -2.22; Al 1.04 -2.44 0.17"}}, {"site_under_the_outermost_atoms_Å": 2.3, "the_guest_lies": "in the site", "formation_energy_eV": {"rev-vdW-DF2": 0.25, "RPBE": 0.21, "BEEF-vdW": 0.21, "r²SCAN+rVV10": 0.29, "range": "0.08 eV, 33% of their mean size", "signs": "agree"}, "energy_over_that_at_4.7_Å_eV": {"rev-vdW-DF2": -0.05, "RPBE": -0.04, "BEEF-vdW": -0.04, "r²SCAN+rVV10": -0.05, "range": "0.01 eV, of values near zero", "signs": "agree"}, "in_rev-vdW-DF2": {"move_off_the_site_Å": 0.2, "height_over_the_clean_face's_outermost_atoms_Å": -2.44, "nearest_neighbours_Å": {"Al": [2.53, 2.71, 2.73, 2.87, 2.87, 2.94, 2.94], "Cu": [2.58, 2.58, 2.76, 2.76]}, "bader_charge_e": -0.52, "largest_move_of_a_film_atom_Å": 0.29, "it_and_its_neighbours_Å": "Cu 0.00 0.00 -2.44; Al 2.53 0.00 -2.29; Cu -0.90 2.18 -3.49; Cu -0.90 -2.18 -3.49; Al -1.61 0.00 -4.61; Al -1.51 0.00 -0.17; Cu -0.91 -2.20 -1.04; Cu -0.91 2.20 -1.04; Al 1.21 1.35 -4.66; Al 1.21 -1.35 -4.66; Al 1.17 -1.29 -0.07; Al 1.17 1.29 -0.07"}}, {"site_under_the_outermost_atoms_Å": 4.7, "the_guest_lies": "in the site", "formation_energy_eV": {"rev-vdW-DF2": 0.3, "RPBE": 0.25, "BEEF-vdW": 0.25, "r²SCAN+rVV10": 0.34, "range": "0.09 eV, 32% of their mean size", "signs": "agree"}, "in_rev-vdW-DF2": {"move_off_the_site_Å": 0.06, "height_over_the_clean_face's_outermost_atoms_Å": -4.66, "nearest_neighbours_Å": {"Al": [2.59, 2.73, 2.8, 2.95, 2.96, 3.06, 3.06], "Cu": [2.6, 2.6, 2.62, 2.62]}, "bader_charge_e": -0.4, "largest_move_of_a_film_atom_Å": 0.13, "it_and_its_neighbours_Å": "Cu 0.00 0.00 -4.66; Al -2.59 0.00 -4.71; Cu 0.82 2.17 -3.49; Cu 0.82 -2.17 -3.49; Cu 0.81 2.17 -5.90; Cu 0.80 -2.17 -5.90; Al 1.55 0.00 -2.41; Al 1.52 0.00 -7.01; Al -1.30 -1.33 -2.36; Al -1.30 1.33 -2.36; Al -1.31 -1.34 -7.07; Al -1.31 1.34 -7.07"}}], "run_times": ["rev-vdW-DF2 single points on a crystal at several volumes in VASP, 3 runs (1 to 6 atoms): 364 to 532 s each on 16 vCPUs (AMD EPYC).", "RPBE single points on a crystal at several volumes in VASP, 3 runs (1 to 6 atoms): 19 to 125 s each on 16 vCPUs (AMD EPYC).", "BEEF-vdW single points on a crystal at several volumes in VASP, 3 runs (1 to 6 atoms): 333 to 625 s each on 16 vCPUs (AMD EPYC).", "r²SCAN+rVV10 single points on a crystal at several volumes in VASP, 3 runs (1 to 6 atoms): 81 to 693 s each on 16 vCPUs (AMD EPYC).", "a search with the learned potential PET-MAD, 4 runs (68 atoms): 65 to 77 s each on 16 vCPUs (AMD EPYC).", "rev-vdW-DF2 relaxation of a slab in VASP, with the learned potential PET-MAD choosing the steps, 6 runs (68 atoms): 538 to 1,122 s each on 16 vCPUs (AMD EPYC, Intel Xeon).", "rev-vdW-DF2 single point on a slab in VASP, with Bader's charges by critic2, 5 runs (68 atoms): 385 to 673 s each on 16 vCPUs (AMD EPYC, Intel Xeon).", "RPBE, BEEF-vdW and r²SCAN+rVV10 single points on a slab in VASP, 4 runs (68 atoms): 1,560 to 2,692 s each on 16 vCPUs (AMD EPYC, Intel Xeon).", "rev-vdW-DF2 test for spin in VASP, 4 runs (68 atoms): 1,278 to 4,088 s each on 16 vCPUs (AMD EPYC)."]}